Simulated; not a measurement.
{"formula": "CuSO3", "space_group": "C2/m", "property": "magnetic ordering temperature, exchange couplings and magnons", "method": {"name": "r²SCAN+rVV10 fit to collinear orders' energies, with a classical Monte Carlo", "program": "The DFT code and UppASD 6.0.2", "known_error": "Our tests had too few crystals with such spins to give its error."}, "notes": ["The couplings are from the energies of collinear orders, with the relaxed crystal held. 21 runs were made, in cells of up to 20 atoms. The k-meshes have 32 to 72 points.", "The magnons are from linear spin-wave theory without anisotropy.", "This fit gave KCuF₃ five times its measured temperature, so with spins on Cu its temperatures may be far too high.", "The Curie–Weiss temperature is much rougher than an ordering temperature, and can have the wrong sign where couplings compete.", "A coupling's neighbours are the number of such pairs that an atom of its first site has, on average.", "With the same couplings, quantum spins S would have mean-field and Curie–Weiss temperatures (S + 1)/S times as large as these classical ones.", "The remaining notes are on the crystal's structure and ground state.", "r²SCAN binds monovalent Cu in oxides too weakly against divalent Cu and the metal, by about 0.1 eV for each Cu atom in our test against measurement. So it makes Cu₂O unstable against CuO and Cu, though the real one is stable.", "Without a U, the gap in r²SCAN+rVV10 of a compound with moments on an open d shell can be several times too narrow.", "r²SCAN+rVV10 can choose the wrong magnetic order, or give one to a crystal that really has none."], "caution": "The crystal's structure or ground state is in some doubt; see the notes after the results.", "structure": {"cell": {"a": 6.295, "b": 6.989, "c": 6.682, "beta": 116.52}, "sites": [["Cu", "4e", 0.25, 0.25, 0], ["S", "4i", 0.1776, 0, 0.3293], ["O", "4i", 0.2676, 0, 0.1384], ["O", "8j", 0.0236, 0.1781, 0.2715]], "relaxed_in": "r²SCAN+rVV10", "starting_structure": "a calculated one from the Alexandria database"}, "values": {"neel_temperature_K": 86, "mean_field_temperature_K": 166, "curie_weiss_temperature_K": -75, "model_keeps_the_order": true, "magnon_bandwidth_meV": 109, "fastest_magnon_speed_km_per_s": 26, "slowest_magnon_speed_km_per_s": 7.4, "mean_spins_with_what_they_induce_μB": {"Cu": 1.0}, "chief_couplings": [{"pair": "Cu–Cu", "distance_Å": 3.15, "neighbours": 2, "spins": "opposed", "J_meV": -13.6}, {"pair": "Cu–Cu", "distance_Å": 3.49, "neighbours": 2, "spins": "parallel", "J_meV": 6.6}, {"pair": "Cu–Cu", "distance_Å": 4.7, "neighbours": 2, "spins": "opposed", "J_meV": -2.1}, {"pair": "Cu–Cu", "distance_Å": 4.7, "neighbours": 2, "spins": "opposed", "J_meV": 0.42}, {"pair": "Cu–Cu", "distance_Å": 5.98, "neighbours": 2, "spins": "opposed", "J_meV": -0.26}, {"pair": "Cu–Cu", "distance_Å": 6.29, "neighbours": 2, "spins": "parallel", "J_meV": -0.8}]}, "ground_state": {"method": "r²SCAN+rVV10", "program": "dft", "energy_above_hull_meV_per_atom": 148, "magnetic_order": "antiferromagnetic"}, "notes_on_the_results": {"notes": ["They are fitted to E = −Σ J e·e over pairs of unit vectors, so a positive J favours parallel spins. There are 7 couplings, out to 6.7 Å, which take in those of longer bonds. Of the couplings, 1 is too small to tell from none, and taken as none. The fit misses the energies by 0.22 meV per spin, where those energies span 41 meV per spin.", "All of one atom's couplings add up to: Cu +43.0 meV. In such a sum each counts as positive where it favours this order. In the model, parallel spins lie 31 meV per spin above this order, with the structure held.", "In the model this order is stable against every small turn, so no spiral, canting or other order lies lower.", "The remaining notes are on the crystal's structure and ground state.", "Another structure of this formula, one built by analogy in space group Pnma, lies 21 meV per atom below the crystal."]}, "run_times": {"this_property": ["r²SCAN+rVV10 single point, 16 runs (20 atoms, spin-polarised): from 5 s (36 k-points) to 13 s (40 k-points) on 16 vCPUs (AMD EPYC), summing to 2.4 min.", "r²SCAN+rVV10 single point, 5 runs (spin-polarised): from 13 s (10 atoms, 72 k-points) to 20 s (20 atoms, 32 k-points) on 4 vCPUs (AMD EPYC), summing to 82 s.", "UppASD, classical Heisenberg Monte Carlo temperature scan with the model's ground state and spin waves (4 spins and 24 couplings per cell, supercells of some thousands of spins): 21 s on 16 vCPUs (AMD EPYC).", "Together these used 49 vCPU-minutes."]}}